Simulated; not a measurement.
{"formula": "Ba4Mn3ZrO12", "space_group": "R-3m", "property": "relaxed structure and formation energy", "method": {"name": "r²SCAN+U (U = 1.7 eV on Mn)", "program": "dft", "known_error": "On oxides and halides with a U in our tests, it missed measured formation enthalpies by 0.03 eV per atom and volumes by 1% on average. Its competing phases and elements may have used any of our builds. Put on one zero, their energies agreed within 0.13 meV per atom in nine of ten, but about one magnetic run in fifty ended in another state."}, "notes": ["A learned potential took the relaxation's first steps, and DFT finished it. No distortion of lower symmetry was looked for, except any that an order of spins or orbitals brings, so the crystal may be unstable against one.", "The hull is built from a list of measured and predicted phases of these elements, in the same method. Most of those were relaxed by a learned potential and then loosely by DFT, which in a few left the potential's cell as it was.", "The energies of the metals with a U, and of O₂, F₂ and Cl₂, each have a shift that is fitted to measured formation enthalpies.", "A label such as Ba1 counts that element's sites, in the structure's order.", "The formation energy is relative to bcc Ba, Mn's fitted energy, ω-Zr (not its usual form) and O₂'s fitted energy.", "Our list of phases has no other structure of this formula, so none was compared.", "Its gap is called direct or indirect in the zone of the magnetic cell, which is twice as large as the crystal's primitive cell and folds its bands.", "In our tests on oxides, the gap in r²SCAN with a U missed measured ones by 0.5 eV on average, and was about as often too wide as too narrow.", "r²SCAN+U can choose the wrong magnetic order, or give one to a crystal that really has none."], "structure": {"cell": {"a": 5.742, "c": 28.176}, "sites": [["Ba", "6c", 0, 0, 0.2147], ["Ba", "6c", 0, 0, 0.3705], ["Mn", "3a", 0, 0, 0], ["Mn", "6c", 0, 0, 0.0887], ["Zr", "3b", 0, 0, 0.5], ["O", "18h", 0.1466, 0.8534, 0.9569], ["O", "18h", 0.1606, 0.8394, 0.1245]], "relaxed_in": "r²SCAN+U (U = 1.7 eV on Mn)", "before_relaxation": {"source": "a calculated one from the Open Quantum Materials Database", "space_group": "R-3m", "cell": {"a": 5.76, "c": 28.478}, "sites": [["Ba", "6c", 0, 0, 0.2147], ["Ba", "6c", 0, 0, 0.3709], ["Mn", "3a", 0, 0, 0], ["Mn", "6c", 0, 0, 0.089], ["Zr", "3b", 0, 0, 0.5], ["O", "18h", 0.1481, 0.8519, 0.9568], ["O", "18h", 0.1612, 0.8388, 0.1244]]}}, "values": {"formation_energy_eV_per_atom": -2.849, "energy_above_hull_meV_per_atom": 0, "band_gap_eV": 2.76, "gap_is_direct": true, "least_direct_gap_eV": 2.76, "density_g_per_cm3": 6.18, "volume_Å3_per_atom": 13.41, "magnetic_order": "antiferromagnetic", "kind_of_order_is_decided_in_this_method": true, "net_moment_μB_per_formula_unit": 0.0, "dimensions_of_bonding": 3, "is_polar": false, "nearest_neighbours_Å": {"Mn–O": 1.89, "Zr–O": 2.09, "Ba–O": 2.82}, "neighbours": {"Ba1": "12 O (3 at 2.82, 6 at 2.88 and 3 at 3.00 Å) [BaO₁₂ cuboctahedron]", "Ba2": "12 O (6 at 2.88, 3 at 2.93 and 3 at 3.00 Å) [BaO₁₂ anticuboctahedron]", "Mn1 and Mn2": "6 O at 1.89 to 1.94 Å [MnO₆ octahedron, angles 81 to 97°]", "Zr": "6 O at 2.09 Å [ZrO₆ octahedron]", "O1": "2 Mn at 1.90 and 1.94 Å (81° apart) and 4 Ba (1 at 2.82, 2 at 2.88 and 1 at 2.93 Å)", "O2": "1 Mn at 1.89 Å, 1 Zr at 2.09 Å (Mn–O–Zr 178°) and 4 Ba (2 at 2.88 and 2 at 3.00 Å)"}, "shortest_distances_of_other_pairs_Å": {"Mn–Mn": 2.5, "Ba–Mn": 3.42, "Ba–Zr": 3.58, "Ba–Ba": 3.92, "Mn–Zr": 3.98}, "lowest_mixture_of_other_formulas": [{"formula": "Ba3Mn2ZrO9", "space_group": "P6_3/mmc", "share_of_atoms": 0.75, "formation_energy_eV_per_atom": -2.941, "structure_is_by_analogy": true}, {"formula": "BaMnO3", "space_group": "P6_3mc", "share_of_atoms": 0.25, "formation_energy_eV_per_atom": -2.539, "structure_is_from": "the Materials Project"}], "energy_above_that_mixture_meV_per_atom": -9}, "notes_on_the_results": {"notes": ["Through its 12 O, Ba1 shares faces with 7 Ba, 4 Mn and 3 Zr, and corners with 9 Ba and 3 Mn. Through its 12 O, Ba2 shares faces with 7 Ba, 6 Mn and 1 Zr, and corners with 9 Ba and 3 Mn. Through its 6 O, Mn1 shares faces with 6 Ba and 2 Mn, and corners with 6 Ba. Through its 6 O, Mn2 shares faces with 7 Ba and 1 Mn, and corners with 3 Ba and 3 Zr. Through its 6 O, Zr shares faces with 8 Ba, and corners with 6 Mn.", "The relaxed crystal is itself among the listed phases, one from OQMD.", "Occupations of the d shells' natural orbitals, out of 1 for each spin, with U = 1.7 eV on Mn: Mn1, majority 0.99 × 3, 0.49 × 2 and minority 0.34 × 2, 0.14 × 3; Mn2, majority 0.99 × 3, 0.48 × 2 and minority 0.32 × 2, 0.14 × 3."]}, "run_times": {"relaxation_and_ground_state": ["The learned potential PET-OMat, first guess at the structure, which DFT may not use (20 atoms): 9 s on 4 vCPUs (AMD EPYC).", "r²SCAN+U single point, 10 runs: from 9 s (20 atoms, 25 k-points, light settings) to 32 s (40 atoms, 16 k-points, spin-polarised, light settings) on 4 vCPUs (AMD EPYC), summing to 2.9 min.", "r²SCAN+U single point, 7 runs (spin-polarised): from 14 s (40 atoms, 18 k-points, light settings) to 29 s (40 atoms, 100 k-points) on 16 vCPUs (AMD EPYC), summing to 2.2 min.", "r²SCAN+U relaxation, 3 runs (spin-polarised, 6 steps): from 11 s (20 atoms, 32 k-points) to 38 s (40 atoms, 16 k-points) on 16 vCPUs, summing to 62 s.", "r²SCAN+U single point with band energies, 2 runs (40 atoms, 100 k-points, spin-polarised): 39 s (bands at 22 k-points) and 40 s (bands at 18 k-points) on 16 vCPUs (AMD EPYC).", "Together these used 85 vCPU-minutes."]}}